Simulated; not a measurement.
{"formula": "Rb3AgCd2F9", "space_group": "P-3m1", "property": "plasma frequency and Fermi velocity", "method": {"name": "r²SCAN", "program": "The DFT code and BoltzTraP2 26.3.1", "known_error": "In our tests on 28 metals, its plasma frequencies missed the measured ones by 13% in the median and were mostly too high, most of all in the magnets Fe and FeSn, at 1.7 and 2.6 times the measured."}, "notes": ["BoltzTraP2 interpolated the bands from 231 irreducible k-points. The sums over the Fermi surface are at 300 K, without spin–orbit coupling. The plasma frequency is Drude's, unscreened. All electrons are taken to have one mean free path λ, which isn't calculated. Correlations that make electrons heavier are left out.", "These are the figures of the magnetic order that is given, and can change much with that order.", "The remaining notes are on the crystal's structure and ground state.", "Without a U, r²SCAN can turn an insulating oxide or halide with moments into a metal.", "r²SCAN can give a metal moments that are too large, or that the real one lacks, and can choose the wrong order."], "caution": "The crystal's structure or ground state is in some doubt; see the notes after the results.", "values": {"plasma_frequency_eV": 0.89, "rms_fermi_velocity_1e5_m_per_s": 1.74, "resistivity_times_mean_free_path_1e-16_ohm_m2": 112, "lowest_plasma_frequency_eV": 0.44, "highest_plasma_frequency_eV": 1.05, "resistivity_times_mean_free_path_along_best_axis_1e-16_ohm_m2": 82.3, "resistivity_times_mean_free_path_along_worst_axis_1e-16_ohm_m2": 413, "spin_polarisation_of_current_percent": -100}, "structure": {"cell": {"a": 6.222, "c": 7.631}, "sites": [["Rb", "1a", 0, 0, 0], ["Rb", "2d", "1/3", "2/3", 0.3388], ["Ag", "1b", 0, 0, 0.5], ["Cd", "2d", "1/3", "2/3", 0.8337], ["F", "3e", 0.5, 0, 0], ["F", "6i", 0.1676, 0.8324, 0.6663]], "relaxed_in": "r²SCAN", "starting_structure": "a calculated one from the Alexandria database"}, "ground_state": {"method": "r²SCAN", "program": "dft", "energy_above_hull_meV_per_atom": 27, "magnetic_order": "ferromagnetic", "kind_of_order_is_decided_in_this_method": false}, "notes_on_the_results": {"notes": ["The plasma frequency is 1.05 eV in the ab plane and 0.44 along c, with a root mean square of 0.89.", "The resistivity times λ is 82.3 × 10⁻¹⁶ Ω m² in the ab plane and 413 along c, with a harmonic mean of 112.", "The mean plasma frequency is 0.00 eV for the majority spin and 0.89 eV for the minority spin, which add in squares. In these sums the two spins have 0.00 and 0.17 states per eV and atom. With one relaxation time, the current's spin polarisation is 100%, in favour of the minority spin.", "The remaining notes are on the crystal's structure and ground state.", "The magnetic order is undecided, since the lowest states are too close to rank with confidence.", "The Ag ions lie on a symmetry axis and, by a rough count from the net moment, may have their d level partly filled. Uniform strains that split it led to no clearly lower state, but no run started from a Jahn–Teller distortion that alternates from ion to ion. So r²SCAN could have missed a gap that needs such a distortion, or an order of the orbitals or charges.", "The ground state's Fermi level lies about 0.2 eV below a gap of about 2.8 eV, with 1 hole between them for every 15 atoms."]}, "run_times": {"this_property": ["r²SCAN single point with band energies, 5 runs (15 atoms, 486 k-points, spin-polarised): from 38 s (bands at 38 k-points) to 92 s (bands at 320 k-points) on 16 vCPUs, summing to 4.3 min.", "BoltzTraP2, band interpolation and Boltzmann transport, 3 runs (15 atoms): from 2 s (4 bands, 38 irreducible k-points) to 3 s (4 bands, 231 irreducible k-points) on 4 vCPUs (AMD EPYC), summing to 7 s.", "Together these used 70 vCPU-minutes."]}}